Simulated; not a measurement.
{"formula": "Cs2AgCrI6", "space_group": "Fm-3m", "property": "Bader charges", "method": {"name": "r²SCAN+U+rVV10 (U = 1 eV on Cr), with Bader's analysis of the density", "program": "our DFT code", "known_error": "In our tests on over 100 crystals, our DFT code's and VASP's mean charges of an element differed by 0.01 e in the median, and by about 0.3 e at most, in perchlorates, where our DFT code's match a calculation with all the electrons."}, "notes": ["A Bader charge is not an oxidation state: in a salt it's usually smaller, and in an alloy it also counts how the atoms share the space.", "Our own script averages the atoms' charges, and gives any maximum of the density on a bond between two like atoms of a non-metal or metalloid to those atoms.", "The values leave out spin–orbit coupling.", "The remaining notes are on the crystal's structure and ground state.", "In our tests on five chlorides and bromides, the gap in r²SCAN with a U was up to 1.5 eV too narrow.", "With spin–orbit coupling a gap in r²SCAN+U+rVV10 is usually too narrow, so it needn't be nearer the real one than the gap without.", "r²SCAN+U+rVV10 can choose the wrong magnetic order, or give one to a crystal that really has none."], "caution": "The crystal's structure or ground state is in some doubt; see the notes after the results.", "values": {"mean_charges_e": {"Cs": 0.83, "Ag": 0.45, "Cr": 1.24, "I": -0.56}, "mean_basin_volumes_Å3": {"Cs": 39.2, "Ag": 19.8, "Cr": 12.1, "I": 44.9}}, "structure": {"cell": {"a": 11.494}, "sites": [["Cs", "8c", 0.25, 0.25, 0.25], ["Ag", "4a", 0, 0, 0], ["Cr", "4b", 0.5, 0.5, 0.5], ["I", "24e", 0.2585, 0, 0]], "relaxed_in": "r²SCAN+U+rVV10 (U = 1 eV on Cr)", "starting_structure": "a calculated one from the Alexandria database"}, "ground_state": {"method": "r²SCAN+U+rVV10", "program": "our DFT code", "energy_above_hull_meV_per_atom": 25, "magnetic_order": "antiferromagnetic"}, "notes_on_the_results": {"notes": ["The remaining notes are on the crystal's structure and ground state.", "In its magnetic order, a distortion strains the crystal by up to 0.4% and shifts atoms by up to 0.02 Å, which is averaged out in the structure that is given.", "The ground state's band edges weren't searched for again with spin–orbit coupling, so its gap with that may be too wide."]}, "run_times": {"this_property": ["Our DFT code, r²SCAN+U+rVV10 single point with Bader charges (20 atoms, 64 k-points, spin-polarised): 78 s on 16 vCPUs (Intel Xeon)."]}}